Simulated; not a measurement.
{"material": "amorphous HfAl₂O₅", "defect": "interstitial Na", "method": "These results are calculated by density functional theory, in the hybrid HSE06 unless a key names another functional. The film is modelled by 6 periodic cells, with no surface, which were chosen from 8 for a low energy and a wide gap. First the learned potential PET-MAD-S 1.6 quenched them from the melt at about 70 K/ps, with springs to keep hot anions from pairing. r²SCAN then aged each by keeping whichever of over 100 local disturbances lowered it, and r²SCAN+rVV10 relaxed it to zero stress. Plain r²SCAN then relaxed its atoms once more. Each site is a random hollow of a cell. The film only relaxes about the defect, and isn't melted or annealed with it, so an impurity that was there during growth may be bonded otherwise. The search can move the defect by a bond or more, and to another place at each charge. Our plane-wave PAW DFT code relaxed each charge at fixed volume and spin, first in r²SCAN (500 eV) from distorted starts and from the neighbouring charges' structures, and then in HSE06 (450 eV) from the best of those, at the k-point (¼, ¼, ¼), with Γ too for the band edges. Spin–orbit coupling and zero-point motion are left out. Charged cells have Kumagai and Oba's correction, and vertical levels that of Gake et al., both in our own code, with the film's dielectric constants from perturbation theory in r²SCAN, at Γ in one to three of its cells.", "known_error": "In our tests, mostly on vacancies, H and main-group guests in oxides and nitrides, a site's thermodynamic level in HSE06 moved by 0.05 eV in VASP at the same structures (root mean square), by 0.2 in a cell four times as large, and by 0.2 with 60% more starts, which moved a mean of six sites by 0.1. Most hardly moved, and a few by 1 eV or more. Those starts moved HSE06's vertical levels by 0.4 eV, and formation energies in both HSE06 and r²SCAN by 0.2, apart from two sites in Si₃N₄. Where we compared them, HSE06's gaps of such cells lay from about 1.5 eV under measured ones (SiO₂ and AlN) to about 1 over (Nb₂O₅), so whether a level near an edge is in a real film's gap isn't settled.", "check_against_measurements": "In HSE06, eleven vertical levels in amorphous oxides were 0.9 eV from measured absorption, photoemission and detrapping energies (root mean square), which misses our bar of 0.6, though an absorption also has the attraction that these leave out. The error in a change was 1.2 eV, against 2.1 for predicting none. HSE06's thermodynamic levels in two silicate glasses failed against redox potentials in melts: under 80% of pairs were in order, and changes were worse than predicting none. A melt compensates each charge and these cells don't, and the errors follow the defect's charge, by about 1 eV for each unit.", "definitions": "A level is the Fermi level at which two relaxed charges are equal in energy, whatever barrier lies between them. A vertical level keeps the atoms of its first charge, and has no attraction between electron and hole. Each method's edges are its own highest filled and lowest empty levels of the same cell with nothing added. They can be tail states, and they and the film's own traps can lie on the miscoordinated atoms that a fast quench leaves. U is the level at which a charge gains an electron less that at which it loses one. It is given only at sites where every carrier is on or beside the defect, and the spin on the Na changes in both steps with no bond between anions made or broken, so its mean needn't be the difference of the mean levels. A carrier counts as spread if under about half of it lies in a sphere of 15 atoms' volume. So small a cell can't hold a shallow, hydrogen-like state. A state with no unpaired electron is spin-restricted. Each method has its own state of each charge, which is the lowest that it found, except that one with a spread carrier has to be 0.7 eV lower to count, and one with a carrier trapped elsewhere 0.5 eV. Charges that weren't tried can be lower, as the film itself can trap further carriers. A bond is any contact within 0.45 Å of the covalent radii's sum that no third atom bridges at over 80°. Formation energies have the Fermi level at the method's own valence edge, and exchange atoms with bcc Na. They leave out what the glass itself gained, where undoing the defect shows a gain. If the Na held all the change, its formal valence would be the charge. An atom's spin or share is that in its Voronoi cell.", "charges_tried": ["+1", "0"], "site": "5 of 6", "place_angstrom": [6.09, 4.96, 10.19], "the_host_cells_atoms_by_number_of_bonds_in_r2scan": {"Al": {"4": 15, "5": 12, "6": 1}, "Hf": {"5": 1, "6": 10, "7": 3}, "O": {"2": 6, "3": 56, "4": 8}}, "structure_before_relaxing_made_from_the_r2scan_host": {"lattice_angstrom": [[10.618, 0.159, -0.004], [0.159, 11.308, 0.23], [-0.005, 0.229, 10.898]], "positions_angstrom": {"Al1": [0.99, 9.96, 5.15], "Al2": [2.52, 11.26, 3.13], "Al3": [4.6, 9.72, 4.42], "Al4": [9.24, 10.96, 9.61], "Al5": [4.25, 2.27, 3.97], "Al6": [3.45, 5.4, 7.94], "Al7": [0.37, 10.29, 1.71], "Al8": [7.95, 9.86, 1.03], "Al9": [1.33, 5.86, 6.26], "Al10": [2.02, 4.98, 10.68], "Al11": [8.77, 0.58, 6.3], "Al12": [4.76, 6.37, 10.6], "Al13": [8.96, 1.45, 0.62], "Al14": [5.3, 5.09, 2.77], "Al15": [1.32, 0.73, 10.4], "Al16": [6.18, 1.04, 2.01], "Al17": [0.28, 8.64, 10.12], "Al18": [4.34, 3.21, 1.13], "Al19": [1.11, 1.17, 5.49], "Al20": [1.08, 3.37, 8.15], "Al21": [9.32, 8.65, 3.55], "Al22": [3.36, 9.65, 9.55], "Al23": [10.14, 5.83, 8.77], "Al24": [3.46, 7.29, 4.1], "Al25": [6.49, 0.38, 4.96], "Al26": [2.28, 7.64, 0.85], "Al27": [2.99, 8.5, 6.92], "Al28": [2.62, 1.19, 8.22], "Hf29": [7.99, 7.47, 10.2], "Hf30": [9.93, 8.75, 7.07], "Hf31": [6.82, 5.94, 7.63], "Hf32": [9.13, 1.92, 3.62], "Hf33": [6.51, 9.34, 7.4], "Hf34": [1.32, 2.82, 2.35], "Hf35": [6.52, 7.05, 4.59], "Hf36": [5.72, 0.67, 9.84], "Hf37": [5.57, 2.73, 7.17], "Hf38": [8.48, 2.88, 8.6], "Hf39": [5.12, 9.12, 1.51], "Hf40": [1.18, 5.87, 3.1], "Hf41": [9.1, 4.32, 5.71], "Hf42": [8.8, 5.41, 2.33], "O43": [9.84, 7.03, 2.91], "O44": [-0.4, 8.75, 5.03], "O45": [10.76, 5.18, 5.09], "O46": [4.16, 9.29, 8.01], "O47": [4.97, 4.94, 0.99], "O48": [6.89, 5.74, 3.03], "O49": [3.45, 5.52, 9.72], "O50": [10.42, 11.64, 10.9], "O51": [6.49, 10.65, 1.79], "O52": [8.18, 5.79, 0.59], "O53": [8.33, 10.14, 6.82], "O54": [2.52, 7.51, 2.63], "O55": [5.89, 7.5, 6.52], "O56": [1.64, 2.17, 9.41], "O57": [6.76, 1.24, 6.45], "O58": [10.59, 6.75, 7.27], "O59": [5.05, 4.78, 7.62], "O60": [10.23, 1.65, 1.87], "O61": [4.64, 5.96, 4.13], "O62": [2.31, 4.28, 3.22], "O63": [3.49, 8.68, 5.24], "O64": [6.07, 6.77, 9.51], "O65": [2.81, 6.82, 7.22], "O66": [4.97, 3.37, 2.82], "O67": [10.62, 11.42, 5.97], "O68": [7.7, 8.43, 4.06], "O69": [5.77, 10.23, 5.6], "O70": [8.99, 0.97, 8.14], "O71": [7.84, 5.96, 5.76], "O72": [7.95, 7.96, 8.06], "O73": [8.13, 0.37, 4.42], "O74": [9.1, 2.97, 10.39], "O75": [4.14, 7.57, 0.55], "O76": [10.39, 9.83, 8.73], "O77": [0.83, 8.78, 0.91], "O78": [2.26, -0.05, 4.84], "O79": [2.14, 8.4, 9.92], "O80": [8.38, 5.52, 8.87], "O81": [8.55, 3.84, 3.77], "O82": [9.14, 2.3, 5.74], "O83": [1.06, 10.2, 3.36], "O84": [5.16, 8.28, 3.45], "O85": [6.88, 8.38, 0.8], "O86": [0.81, 4.68, 9.48], "O87": [9.29, 9.92, 2.24], "O88": [1.63, 1.9, 6.98], "O89": [1.64, 6.0, 0.91], "O90": [4.33, 1.43, 8.38], "O91": [7.76, 1.75, 1.97], "O92": [5.18, 1.71, 0.68], "O93": [10.57, 4.48, 2.12], "O94": [4.48, 10.43, 10.74], "O95": [1.75, 0.12, 1.15], "O96": [4.0, 10.35, 2.89], "O97": [7.82, 0.41, 10.65], "O98": [10.08, 7.26, 9.83], "O99": [0.55, 2.11, 4.11], "O100": [2.31, 11.07, 9.36], "O101": [10.04, 3.94, 7.63], "O102": [2.12, 4.47, 7.22], "O103": [8.93, 9.39, 10.57], "O104": [7.35, 3.9, 7.08], "O105": [2.63, 3.32, 0.68], "O106": [5.53, 1.03, 3.66], "O107": [4.38, 2.61, 5.63], "O108": [2.01, 6.57, 4.81], "O109": [2.95, 1.66, 2.95], "O110": [6.58, 10.49, 9.0], "O111": [6.56, 2.34, 9.05], "O112": [1.36, 9.09, 6.71], "Na113": [6.09, 4.96, 10.19]}}, "gap_in_hse06_ev": 5.74, "gap_in_r2scan_ev": 4.64, "levels": [{"charges": "+1/0", "above_valence_edge_in_hse06_ev": 5.35, "below_conduction_edge_in_hse06_ev": 0.39, "above_valence_edge_in_r2scan_ev": 4.45, "notes_on_hse06": ["Here the spin changes on the atoms beside the Na, and hardly on the Na itself."]}], "vertical_levels": [{"from_charge": "0", "to_charge": "+1", "above_valence_edge_in_hse06_ev": 3.41, "below_conduction_edge_in_hse06_ev": 2.33}], "states_in_hse06": [{"charge": "+1", "unpaired_electrons": 0, "lowest_of_the_charges_tried_at_fermi_levels": "below 5.35 eV", "formation_energy_in_r2scan_ev": -4.16, "correction_included_in_hse06_ev": 0.25, "bonds_of_the_added_Na": "O at 2.24, O at 2.32, O at 2.52, O at 2.57, O at 2.60 Å", "unpaired_electrons_tried_in_either_method": [0], "starts": {"HSE06": 1, "r²SCAN": 7}, "largest_force_ev_per_angstrom": 0.012, "relaxed_positions_of_atoms_that_moved_over_0.15_angstrom": {"Hf38": [8.49, 2.71, 8.39], "O70": [9.01, 0.82, 8.08], "O74": [8.99, 2.89, 10.25], "Na113": [7.12, 4.17, 10.73]}}, {"charge": "0", "unpaired_electrons": 1, "carriers": "on or beside the defect", "lowest_of_the_charges_tried_at_fermi_levels": "above 5.35 eV", "formation_energy_in_r2scan_ev": 0.29, "bonds_of_the_added_Na": "O at 2.24, O at 2.32, O at 2.46, O at 2.56, Al at 3.03 Å", "atoms_with_most_spin": [{"atom": "Al18", "spin": 0.42, "from_the_added_atom_angstrom": 3.0, "bonds": "O at 1.83, O at 1.87, O at 1.89, O at 1.99, Na at 3.03 Å"}, {"atom": "Na113", "spin": 0.12}], "unpaired_electrons_tried_in_either_method": [1], "starts": {"HSE06": 1, "r²SCAN": 13}, "largest_force_ev_per_angstrom": 0.023, "relaxed_positions_of_atoms_that_moved_over_0.15_angstrom": {"Al18": [4.45, 3.27, 0.83], "Hf38": [8.5, 2.67, 8.32], "O47": [4.9, 5.19, 1.06], "O51": [6.56, 10.58, 1.92], "O66": [4.97, 3.37, 2.63], "O70": [9.0, 0.78, 8.07], "O74": [9.0, 2.85, 10.19], "O75": [4.09, 7.72, 0.44], "O92": [5.21, 1.55, 0.64], "O107": [4.45, 2.69, 5.51], "Na113": [7.17, 4.21, 10.62]}}]}